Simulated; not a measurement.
{"formula": "NiPd14Cu", "space_group": "Amm2", "property": "magnetocrystalline anisotropy and orbital moments", "method": {"name": "r²SCAN with spin–orbit coupling, in the projected form, by second variation, summed by tetrahedra, without the spins' canting", "program": "dft", "known_error": "On 20 ferromagnetic metals in our tests, given their measured structures and orders, it had the measured easy direction for 16 and the anisotropy constant within a factor of two for 10, but another order can reverse its sign. r²SCAN has no unique form for spins that can tilt. On 60 random magnets with small cells, in the DFT code but with smearing, older PAW data and coarser k-meshes, the spin–orbit part in its multicollinear form, which we trust less, differed from the projected form's by a median of 21%, and had the other sign for 6."}, "notes": ["The anisotropy field is 2K/M, the magnetic hardness is √(K/μ₀M²), and the bound on the energy product is for a coercivity as large as that field.", "The anisotropy is for 0 K, and includes the dipolar energy. We haven't tested the orbital moments against measurements.", "An element's sites are numbered as they come in the structure.", "The remaining notes are on the crystal's structure and ground state.", "r²SCAN can give a metal moments that are too large, or that the real one lacks, and can choose the wrong order."], "structure": {"cell": {"a": 8.969, "b": 5.5, "c": 9.475}, "sites": [["Ni", "2a", 0, 0, 0], ["Pd", "2b", 0.5, 0, 0.1551], ["Pd", "2b", 0.5, 0, 0.6554], ["Pd", "4c", 0.2473, 0, 0.3239], ["Pd", "4c", 0.2476, 0, 0.8236], ["Pd", "4d", 0, 0.2503, 0.2456], ["Pd", "4e", 0.5, 0.2498, 0.4064], ["Pd", "8f", 0.2393, 0.2494, 0.0707], ["Cu", "2a", 0, 0, 0.4916]], "relaxed_in": "r²SCAN", "starting_structure": "a calculated one from the Alexandria database"}, "values": {"anisotropy_constant_MJ_per_m3": 0.21, "anisotropy_energy_meV_per_magnetic_atom": 0.31, "easy_axis": "c", "hard_axis": "a", "direction_is_clear_of_the_k_point_error": true, "anisotropy_field_T": 1.8, "magnetic_hardness_parameter": 1.75, "bound_on_the_energy_product_kJ_per_m3": 17, "spin_magnetisation_T": 0.3, "orbital_moments_μB": {"spins along c": {"Ni": 0.075, "Pd1": 0.057, "Pd2": 0.047, "Pd3": 0.044, "Pd4": 0.047, "Pd5": 0.04, "Pd6": 0.05, "Pd7": 0.04, "Cu": 0.004}, "spins along b": {"Ni": 0.077, "Pd1": 0.059, "Pd2": 0.049, "Pd3": 0.044, "Pd4": 0.048, "Pd5": 0.035, "Pd6": 0.051, "Pd7": 0.036, "Cu": 0.005}}}, "ground_state": {"method": "r²SCAN", "program": "dft", "energy_above_hull_meV_per_atom": 26, "magnetic_order": "ferromagnetic"}, "notes_on_the_results": {"notes": ["Spin–orbit coupling is added to the collinear state by second variation. In r²SCAN the spin moments within atomic spheres are Ni 1.28, Pd1 0.39, Pd2 0.35, Pd3 0.34, Pd4 0.35, Pd5 0.31, Pd6 0.42, Pd7 0.34 μB. The magnetic atoms are taken to be those of Ni.", "The easiest direction is c. Spins along b cost 0.313 meV per magnetic atom more, and along a, the hardest, 0.868. The barrier between the first two is K = 0.214 MJ/m³, to within about 0.079 from the k-points and how they are summed.", "In meV per magnetic atom, the energy along b less that along c is made of +0.276 from spin–orbit coupling in second variation with smearing, +0.033 from removing the smearing and +0.003 from the dipolar fields between the atoms (without a sample's shape). Half the change in each element's spin–orbit energy is Ni +0.030, Pd +0.199, Cu −0.025. That splits what two elements cause together equally between them, and would add up to the first part if second order were exact.", "Orbital moments are means over a site's atoms, projected on orthogonalised (Löwdin) atomic orbitals, in second variation, and positive where parallel to the atom's spin.", "The dipolar part is summed over the spin density of the run without spin–orbit coupling. It leaves out each atom's field on itself, taking an atom to be all the points that lie nearest to it.", "In its projected form, r²SCAN sees the spin density only along the direction that is being tested, so a tilt of the spins away from that direction has no exchange field. Symmetry lets the spins cant when they lie along some of these directions. The projected form leaves out the energy of that canting, which can exceed the whole anisotropy, and reverse its sign.", "The finest k-mesh has 4,860 points. The directions' energies are summed on it by tetrahedra, which have no smearing but converge more slowly with the k-mesh. The density, the spin and orbital moments and the elements' shares have a Gaussian smearing of 0.1 eV. The PAW data and the cutoff, of 528 eV, are the defaults of the DFT code."]}, "run_times": {"this_property": ["r²SCAN single point (16 atoms, 180 k-points, spin-polarised): 50 s on 8 vCPUs (Intel Xeon).", "NumPy and SciPy, dipolar sum over the spin density: 5 s on 8 vCPUs (Intel Xeon).", "r²SCAN single point with force-theorem magnetic anisotropy, continued from the converged state, 2 runs (16 atoms, 180 k-points, spin-polarised): 5.7 min (1,440-point k-mesh for the non-self-consistent bands) and 16 min (4,860-point k-mesh for the non-self-consistent bands) on 8 vCPUs (Intel Xeon).", "Together these used 3.1 vCPU-hours."]}}